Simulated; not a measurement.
{"material": "amorphous Tb₂O₃ on monolayer WSe₂", "family": "amorphous insulators on monolayer channels", "design": {"channel": "WSe2", "host": "Tb", "guest": null, "share": 0.1, "nitrogen": 0}, "what": "one periodic stack of amorphous Tb₂O₃ and monolayer WSe₂, with two interfaces", "formula": "Tb46W12H8O73Se24", "method": "A stack is periodic, with one perfect trigonal prismatic sheet of 12 formula units between the two faces of a film of the insulator. The film was melted and quenched alone by the learned potential PET-MAD, with every mass set to 25 u, and four hydrogens on each face, which extra anions balance (two H₂O in an oxide). Restraints kept it within 21 Å, the anions apart, and each hydrogen on an anion near its face. That potential, with D3's dispersion, laid the sheet on the film and set the stack's height. Then r²SCAN+rVV10 relaxed its atoms for up to about eight steps at Γ, and r²SCAN at one other k-point lined up the sheet and the film's middle by the potentials at their atoms. The insulator's edges are medians over 6 cells of the glass alone, which PET-MAD quenched and r²SCAN relaxed. They are from PBE0 with 1/ε∞ of exact exchange, in one snapshot of PET-MAD's zero-point and 300 K vibrations. The sheet is cut from the 2H crystal, as r²SCAN+rVV10 relaxes that. Its edges are the free sheet's in HSE06, each moved as spin–orbit coupling moves r²SCAN's. The code is our DFT code, but for the crystal, the spin–orbit shifts and the glass's ε∞, which are VASP's.", "check_against_measurements": {"summary": "This method failed its check, against 20 barriers for holes by photoemission on MoS₂ and WS₂ of one or more layers. A change of insulator was 1.31 eV off (root mean square), where 0.5 was allowed and predicting no change gives 1.28. The values were 1.0 eV off, and the worst, one each of TiO₂ and ZnO, 2.5 eV. Three changes of channel on silica were 0.95 eV off, against 0.57. Six conduction edges by internal photoemission were from 0.4 eV too low to 1.4 eV too high. These figures are from before hydrogen was tethered to the anions in the melt. The channel's gap, which the barrier for electrons subtracts, is unchecked, as are the density, the permittivity and the bonds.", "properties": {}}, "known_limit": "Where our DFT code holds a lanthanide's 4f shell in the core, it uses pslibrary's PAW files with an added f projector. That projector was set by agreement with VASP, so a repeat in VASP isn't wholly independent.", "caveats": ["The barriers rest on the dipoles of the film's faces, which the potential and the assumed amount of hydrogen set, and the standard errors leave that out. The potential feels no long-range field, and nothing keeps a film unpolarised. So a stack's barriers are for the film's middle, between faces whose own can differ by 2 eV. An insulator that is grown on a sheet may meet it quite differently, and its screening of the sheet's gap isn't included.", "A stack has a gap if r²SCAN gives it over 0.3 eV at its one k-point. The others are averaged in, and the mean is unsound if they are the majority.", "The learned potential treated Tb as Y. DFT has Tb with its 4f shell in the core, so the edges leave out any 4f levels.", "By our own rule, a cell is partly crystallised if its cations' strongest Bragg peak is over half a perfect crystal's. Glassy ones have 0.15 to 0.4 of it, and some lie between.", "The hybrid's gaps of these glasses can miss those of real films by about 2 eV either way. Silica's is 9.9 eV against a measured 8.9 (Afanas'ev and Stesmans, 2000).", "The quick quench leaves defects in some films, such as molecules of water, or silicon with under four anions."], "this_stack": {"electron_barrier_ev": 2.755, "hole_barrier_ev": 0.641, "r2scan_gap_at_one_k_point_ev": 1.496}, "mean_of_all_stacks": {"electron_barrier_ev": 2.622, "hole_barrier_ev": 0.774, "percent_with_a_gap": 100.0}, "partly_crystallised": false, "strongest_bragg_peak_of_the_cations": 0.377, "closest_pair_across_without_hydrogen": {"atoms": "Se–O", "angstrom": 2.87}, "hydrogens_on_no_anion": 0, "oxygens_with_two_or_more_hydrogens": 0, "quench_ps": 14.1, "structure_from_learned_potential": {"lattice_angstrom": [[11.424, 0.0, 0.0], [-5.712, 9.894, 0.0], [0.0, 0.0, 25.435]], "sites_fractional": [["W", 0.1659, 0.6649, 0.0652], ["Se", 0.8311, 0.3291, 1.0], ["Se", 0.8329, 0.3294, 0.1306], ["W", 0.3336, 0.9968, 0.0653], ["Se", 0.9982, 0.6633, 0.0002], ["Se", 0.9994, 0.663, 0.131], ["W", 0.1655, 0.1618, 0.0647], ["Se", 0.8308, 0.8284, 0.0015], ["Se", 0.8325, 0.8297, 0.1315], ["W", 0.3323, 0.4969, 0.0644], ["Se", 0.9967, 0.1595, 0.0002], ["Se", 0.9994, 0.1636, 0.1292], ["W", 0.4991, 0.8312, 0.0663], ["Se", 0.1658, 0.4981, 0.9999], ["Se", 0.1641, 0.4962, 0.1288], ["W", 0.5006, 0.3296, 0.065], ["Se", 0.1665, 0.9953, 0.0], ["Se", 0.1667, 0.997, 0.1308], ["W", 0.6658, 0.6619, 0.0663], ["Se", 0.3333, 0.3301, 0.9993], ["Se", 0.3325, 0.3289, 0.1292], ["W", 0.8301, 0.9952, 0.066], ["Se", 0.5012, 0.665, 0.0007], ["Se", 0.4982, 0.6627, 0.1304], ["W", 0.665, 0.1626, 0.0655], ["Se", 0.3338, 0.8298, 0.9998], ["Se", 0.3315, 0.8303, 0.1314], ["W", 0.8321, 0.4964, 0.0656], ["Se", 0.4998, 0.163, 0.9996], ["Se", 0.4991, 0.1629, 0.1309], ["W", 0.9996, 0.8296, 0.066], ["Se", 0.6662, 0.497, 0.0], ["Se", 0.6653, 0.4948, 0.1313], ["W", 0.9977, 0.3289, 0.0645], ["Se", 0.6648, 0.9956, 0.0002], ["Se", 0.6654, 0.9974, 0.1318], ["O", 0.363, 0.7667, 0.4891], ["Tb", 0.1732, 0.9888, 0.8473], ["Tb", 0.8748, 0.9208, 0.3952], ["O", 0.1867, 0.3817, 0.7935], ["O", 0.462, 0.4535, 0.7749], ["O", 0.564, 0.7428, 0.5643], ["O", 0.8609, 0.124, 0.5901], ["O", 0.3654, 0.3311, 0.2797], ["O", 0.2229, 0.5053, 0.4487], ["O", 0.2285, 0.3644, 0.6799], ["Tb", 0.6204, 0.1952, 0.4502], ["O", 0.3258, 0.9035, 0.8557], ["Tb", 0.9114, 0.4259, 0.4981], ["O", 0.2843, 0.8959, 0.3923], ["O", 0.5407, 0.647, 0.2746], ["Tb", 0.8836, 0.5825, 0.8063], ["Tb", 0.4556, 0.2745, 0.345], ["O", 0.0439, 0.6359, 0.4781], ["O", 0.4432, 0.9814, 0.7487], ["Tb", 0.5821, 0.8893, 0.7509], ["Tb", 0.8284, 0.9865, 0.6573], ["Tb", 0.8415, 0.3559, 0.6997], ["O", 0.6078, 0.0165, 0.4055], ["O", 0.6355, 0.2502, 0.3516], ["Tb", 0.444, 0.9029, 0.3346], ["Tb", 0.8379, 0.4502, 0.3673], ["O", 0.7732, 0.6296, 0.5189], ["Tb", 0.7774, 0.1546, 0.3417], ["O", 0.8956, 0.4678, 0.8755], ["Tb", 0.4913, 0.281, 0.7727], ["Tb", 0.3127, 0.2133, 0.521], ["Tb", 0.3284, 0.3868, 0.8534], ["O", 0.643, 0.9845, 0.2902], ["Tb", 0.9852, 0.7791, 0.5043], ["O", 0.2264, 0.0927, 0.3415], ["O", 0.8151, 0.9652, 0.4698], ["Tb", 0.1318, 0.2001, 0.3028], ["Tb", 0.6031, 0.4995, 0.4665], ["O", 0.9678, 0.4607, 0.6325], ["Tb", 0.1373, 0.6717, 0.6333], ["O", 0.4325, 0.2119, 0.4441], ["O", 0.955, 0.1216, 0.362], ["Tb", 0.8516, 0.9737, 0.8266], ["Tb", 0.0785, 0.3047, 0.4253], ["O", 0.3513, 0.2002, 0.841], ["Tb", 0.4418, 0.7649, 0.8723], ["O", 0.0627, 0.0339, 0.7899], ["Tb", 0.3736, 0.3189, 0.6396], ["Tb", 0.3585, 0.5727, 0.5158], ["O", 0.7438, 0.4321, 0.442], ["O", 0.2028, 0.9848, 0.5075], ["O", 0.9392, 0.0441, 0.2522], ["O", 0.0511, 0.625, 0.3526], ["O", 0.5314, 0.6544, 0.4525], ["O", 0.8814, 0.312, 0.4194], ["O", 0.2687, 0.6717, 0.6963], ["Tb", 0.2194, 0.0349, 0.4241], ["Tb", 0.4425, 0.0554, 0.6694], ["O", 0.6149, 0.9512, 0.6614], ["O", 0.5475, 0.4664, 0.3801], ["Tb", 0.0675, 0.1995, 0.7384], ["Tb", 0.2112, 0.683, 0.4249], ["O", 0.6484, 0.2189, 0.659], ["Tb", 0.1335, 0.511, 0.3065], ["O", 0.5258, 0.6966, 0.71], ["Tb", 0.0135, 0.3739, 0.8348], ["O", 0.076, 0.7924, 0.8003], ["O", 0.911, 0.1791, 0.808], ["Tb", 0.4519, 0.7454, 0.6338], ["Tb", 0.6831, 0.1406, 0.585], ["Tb", 0.7055, 0.6771, 0.5896], ["O", 0.8082, 0.7156, 0.7821], ["O", 0.1294, 0.3238, 0.8945], ["O", 0.1395, 0.8412, 0.6874], ["O", 0.2529, 0.5673, 0.592], ["O", 0.3577, 0.123, 0.596], ["O", 0.6338, 0.8932, 0.838], ["O", 0.8077, 0.7655, 0.6671], ["O", 0.718, 0.2886, 0.5286], ["O", 0.107, 0.788, 0.5746], ["O", 0.9862, 0.4893, 0.7682], ["O", 0.1419, 0.1695, 0.4625], ["Tb", 0.1234, 0.9744, 0.6133], ["Tb", 0.5933, 0.8753, 0.472], ["O", 0.7101, 0.4322, 0.7535], ["O", 0.9154, 0.359, 0.3097], ["O", 0.2831, 0.8633, 0.2811], ["O", 0.1926, 0.3841, 0.3492], ["Tb", 0.652, 0.6018, 0.722], ["O", 0.3818, 0.1984, 0.7036], ["Tb", 0.2469, 0.7937, 0.7599], ["O", 0.0416, 0.041, 0.6783], ["Tb", 0.3243, 0.5381, 0.7388], ["O", 0.1446, 0.3515, 0.2412], ["O", 0.3636, 0.8709, 0.6166], ["O", 0.6781, 0.8057, 0.3606], ["Tb", 0.1248, 0.8393, 0.328], ["O", 0.2739, 0.6152, 0.2386], ["O", 0.9848, 0.9447, 0.8894], ["O", 0.4419, 0.428, 0.5295], ["Tb", 0.4841, 0.6133, 0.366], ["O", 0.9315, 0.9047, 0.5694], ["O", 0.5523, 0.0238, 0.5175], ["O", 0.0142, 0.8561, 0.4187], ["O", 0.9334, 0.2281, 0.687], ["Tb", 0.3318, 0.907, 0.5373], ["O", 0.1674, 0.203, 0.5818], ["Tb", 0.9791, 0.8632, 0.7318], ["O", 0.3683, 0.7109, 0.7951], ["O", 0.4173, 0.5765, 0.8896], ["O", 0.3425, 0.6897, 0.3546], ["Tb", 0.9704, 0.0934, 0.5265], ["O", 0.021, 0.3165, 0.5195], ["O", 0.5663, 0.5058, 0.6435], ["O", 0.9247, 0.8446, 0.305], ["Tb", 0.7156, 0.8466, 0.2781], ["Tb", 0.3789, 0.491, 0.2329], ["Tb", 0.0732, 0.341, 0.6126], ["O", 0.8022, 0.953, 0.7432], ["H", 0.9441, 0.0767, 0.2169], ["H", 0.0781, 0.3375, 0.2151], ["H", 0.3065, 0.7113, 0.2436], ["H", 0.9584, 0.9141, 0.2774], ["H", 0.4082, 0.9831, 0.8449], ["H", 0.1306, 0.3385, 0.9316], ["H", 0.8644, 0.4545, 0.9113], ["H", 0.9526, 0.9043, 0.9234]]}, "structure_after_r2scan": {"lattice_angstrom": [[11.424, 0.0, 0.0], [-5.712, 9.894, 0.0], [0.0, 0.0, 25.435]], "sites_fractional": [["W", 0.1667, 0.6682, 0.0675], ["Se", 0.8318, 0.3319, 0.0014], ["Se", 0.8338, 0.3324, 0.1326], ["W", 0.3339, 0.9999, 0.0674], ["Se", 0.9996, 0.667, 0.0016], ["Se", 0.9997, 0.6662, 0.1335], ["W", 0.1649, 0.1648, 0.0662], ["Se", 0.831, 0.8312, 0.0027], ["Se", 0.8325, 0.8324, 0.1334], ["W", 0.3335, 0.5006, 0.0665], ["Se", 0.9975, 0.1635, 0.0005], ["Se", 0.9998, 0.1665, 0.1316], ["W", 0.4992, 0.8326, 0.0684], ["Se", 0.1676, 0.503, 0.002], ["Se", 0.1643, 0.4992, 0.1314], ["W", 0.5007, 0.3325, 0.0665], ["Se", 0.1673, 0.9987, 0.0014], ["Se", 0.1669, 0.0002, 0.1331], ["W", 0.6655, 0.6646, 0.0678], ["Se", 0.3329, 0.3334, 0.0007], ["Se", 0.3329, 0.3311, 0.1311], ["W", 0.8318, 0.999, 0.0675], ["Se", 0.5007, 0.6672, 0.0019], ["Se", 0.4998, 0.6655, 0.1334], ["W", 0.6653, 0.1656, 0.0673], ["Se", 0.3345, 0.8331, 0.0016], ["Se", 0.3323, 0.8335, 0.1339], ["W", 0.8333, 0.4996, 0.0673], ["Se", 0.4997, 0.1656, 0.001], ["Se", 0.4998, 0.1665, 0.1332], ["W", 0.0001, 0.8329, 0.0677], ["Se", 0.6668, 0.5001, 0.0012], ["Se", 0.6659, 0.4976, 0.1332], ["W", 0.9993, 0.3319, 0.066], ["Se", 0.6648, 0.9981, 0.0018], ["Se", 0.6663, 0.0003, 0.1337], ["O", 0.3671, 0.761, 0.487], ["Tb", 0.1801, 0.9874, 0.8441], ["Tb", 0.8808, 0.9251, 0.3945], ["O", 0.1665, 0.3544, 0.7908], ["O", 0.4558, 0.4628, 0.7806], ["O", 0.5584, 0.7315, 0.5658], ["O", 0.8694, 0.128, 0.5855], ["O", 0.3633, 0.3155, 0.2731], ["O", 0.2554, 0.5166, 0.4386], ["O", 0.2019, 0.3529, 0.6805], ["Tb", 0.628, 0.1934, 0.4518], ["O", 0.3334, 0.898, 0.8521], ["Tb", 0.9094, 0.4276, 0.5017], ["O", 0.2899, 0.9012, 0.3934], ["O", 0.5281, 0.6339, 0.2815], ["Tb", 0.883, 0.5848, 0.8056], ["Tb", 0.4593, 0.2719, 0.3407], ["O", 0.0456, 0.6365, 0.4768], ["O", 0.4498, 0.9756, 0.749], ["Tb", 0.6335, 0.9474, 0.7426], ["Tb", 0.8376, 0.9577, 0.6412], ["Tb", 0.8334, 0.3632, 0.6943], ["O", 0.614, 0.0202, 0.4029], ["O", 0.643, 0.2527, 0.3488], ["Tb", 0.4471, 0.9085, 0.3332], ["Tb", 0.8435, 0.4505, 0.3675], ["O", 0.7728, 0.6197, 0.5199], ["Tb", 0.7817, 0.1544, 0.3405], ["O", 0.8858, 0.4593, 0.8725], ["Tb", 0.4928, 0.2959, 0.7755], ["Tb", 0.3302, 0.224, 0.5241], ["Tb", 0.3118, 0.382, 0.8543], ["O", 0.6444, 0.9804, 0.2894], ["Tb", 0.9811, 0.7778, 0.505], ["O", 0.2275, 0.0935, 0.3426], ["O", 0.8219, 0.9659, 0.4693], ["Tb", 0.1341, 0.2001, 0.3015], ["Tb", 0.6038, 0.4898, 0.4648], ["O", 0.9598, 0.4648, 0.6257], ["Tb", 0.1405, 0.669, 0.6312], ["O", 0.4458, 0.2229, 0.4478], ["O", 0.9665, 0.131, 0.3636], ["Tb", 0.8478, 0.9396, 0.8228], ["Tb", 0.0882, 0.3151, 0.4235], ["O", 0.3487, 0.2045, 0.8432], ["Tb", 0.4381, 0.7496, 0.8651], ["O", 0.0665, 0.027, 0.7872], ["Tb", 0.3503, 0.3137, 0.6436], ["Tb", 0.3601, 0.5716, 0.5172], ["O", 0.7499, 0.4291, 0.4432], ["O", 0.213, 0.9944, 0.5116], ["O", 0.9354, 0.0403, 0.2552], ["O", 0.0546, 0.6306, 0.352], ["O", 0.534, 0.6452, 0.4556], ["O", 0.8849, 0.3123, 0.4201], ["O", 0.2665, 0.6647, 0.6958], ["Tb", 0.2288, 0.0448, 0.4268], ["Tb", 0.4228, 0.0533, 0.6725], ["O", 0.6385, 0.946, 0.6536], ["O", 0.5411, 0.459, 0.3788], ["Tb", 0.0403, 0.1795, 0.7343], ["Tb", 0.2127, 0.6864, 0.4235], ["O", 0.6361, 0.2026, 0.6626], ["Tb", 0.142, 0.5239, 0.3041], ["O", 0.524, 0.7275, 0.7239], ["Tb", 0.9929, 0.3536, 0.8287], ["O", 0.0782, 0.7873, 0.7957], ["O", 0.8813, 0.1491, 0.8043], ["Tb", 0.4564, 0.7412, 0.6392], ["Tb", 0.6748, 0.1188, 0.5881], ["Tb", 0.6601, 0.6241, 0.5883], ["O", 0.8154, 0.7349, 0.7869], ["O", 0.114, 0.3362, 0.8964], ["O", 0.1625, 0.8563, 0.6839], ["O", 0.251, 0.5712, 0.5919], ["O", 0.363, 0.1354, 0.5996], ["O", 0.6292, 0.8722, 0.8271], ["O", 0.7947, 0.7391, 0.662], ["O", 0.7173, 0.2791, 0.5324], ["O", 0.1127, 0.7862, 0.5719], ["O", 0.9668, 0.4763, 0.765], ["O", 0.1614, 0.1875, 0.4619], ["Tb", 0.1377, 0.9763, 0.6079], ["Tb", 0.5996, 0.8716, 0.4655], ["O", 0.7054, 0.4529, 0.752], ["O", 0.927, 0.3616, 0.3102], ["O", 0.2843, 0.8724, 0.2798], ["O", 0.2164, 0.3995, 0.3428], ["Tb", 0.6466, 0.626, 0.7287], ["O", 0.3754, 0.2036, 0.7088], ["Tb", 0.2543, 0.7858, 0.7608], ["O", 0.0494, 0.0383, 0.6721], ["Tb", 0.3126, 0.5246, 0.739], ["O", 0.141, 0.3505, 0.2385], ["O", 0.3812, 0.8803, 0.6156], ["O", 0.6689, 0.8047, 0.3685], ["Tb", 0.127, 0.8476, 0.3292], ["O", 0.2769, 0.6237, 0.2336], ["O", 0.9917, 0.9364, 0.8883], ["O", 0.4699, 0.4419, 0.5398], ["Tb", 0.451, 0.5905, 0.3736], ["O", 0.9456, 0.9186, 0.5677], ["O", 0.5573, 0.0172, 0.5145], ["O", 0.0218, 0.8642, 0.4211], ["O", 0.9175, 0.233, 0.6839], ["Tb", 0.3379, 0.8999, 0.5351], ["O", 0.1762, 0.2182, 0.5797], ["Tb", 0.9892, 0.8625, 0.7272], ["O", 0.2974, 0.6456, 0.8057], ["O", 0.4159, 0.5683, 0.8969], ["O", 0.3382, 0.6952, 0.3506], ["Tb", 0.9846, 0.1042, 0.5223], ["O", 0.0382, 0.332, 0.5142], ["O", 0.513, 0.5209, 0.656], ["O", 0.919, 0.8425, 0.3086], ["Tb", 0.704, 0.8303, 0.2858], ["Tb", 0.3745, 0.4862, 0.2354], ["Tb", 0.0637, 0.3381, 0.6117], ["O", 0.831, 0.9511, 0.733], ["H", 0.9318, 0.0685, 0.2199], ["H", 0.0587, 0.3313, 0.2211], ["H", 0.3095, 0.7191, 0.2409], ["H", 0.949, 0.9115, 0.2806], ["H", 0.4166, 0.9746, 0.8394], ["H", 0.1434, 0.4027, 0.9241], ["H", 0.8632, 0.4503, 0.9093], ["H", 0.9602, 0.8976, 0.9224]]}, "definitions": "The barrier for holes is the channel's valence edge less the insulator's, and that for electrons is the insulator's conduction edge less the channel's. By our own rule, the glass's valence edge passes over one filled level for every 20 anions, which in oxides usually puts it 0.2 to 0.7 eV under the highest, and with nitrogen can put it further. Its conduction edge passes over up to as many empty levels that are spread over fewer than ten atoms.", "run_times": ["r²SCAN and HSE06 on the channel in our DFT code, 2 runs (3 to 12 atoms): 24 to 45 s each on 16 vCPUs (AMD EPYC, Intel Xeon).", "melt, quench and vibrations of the glass with PET-MAD, 6 runs (95 atoms): 2,027 to 2,539 s each on 4 vCPUs (AMD EPYC).", "r²SCAN relaxation of the glass in our DFT code, 6 runs (95 atoms): 109 to 561 s each on 16 vCPUs (AMD EPYC, Intel Xeon).", "levels of the glass in our DFT code, once with HSE06 and twice with dielectric-dependent PBE0, 6 runs (95 atoms): 208 to 405 s each on 16 vCPUs (AMD EPYC).", "melt and quench of the film with PET-MAD, 16 runs (127 atoms): 1,798 to 2,448 s each on 4 vCPUs (AMD EPYC).", "relaxation of the sheet on the film with PET-MAD and D3, 16 runs (163 atoms): 345 to 627 s each on 4 vCPUs (AMD EPYC).", "r²SCAN+rVV10 relaxation of the stack in our DFT code, 16 runs (163 atoms): 105 to 261 s each on 16 vCPUs (AMD EPYC, Intel Xeon)."]}